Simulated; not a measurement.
{"formula": "Cs2PtC2", "space_group": "P-3m1", "property": "Seebeck coefficient against doping and temperature", "of": {"carriers": "electrons"}, "method": {"name": "Boltzmann equation at a constant relaxation time, on r²SCAN's bands with spin–orbit coupling", "program": "The DFT code and BoltzTraP2 26.3.1", "known_error": "In our tests on 18 doped crystals with gaps under 1 eV in r²SCAN, it missed 76 measured coefficients by 24 μV/K in the median, and nine in ten by under 100."}, "notes": ["BoltzTraP2 interpolated the bands from 385 k-points that symmetry leaves distinct, and misses further points near the edges by about 1 meV.", "Each mass is that of one parabolic band with as many electrons and the same conductivity or Seebeck coefficient. Those are of the electrons alone, and count the undoped crystal's own among them.", "The values without an axis are for grains of all orientations side by side.", "While one sign of carrier conducts, the coefficient depends on how the relaxation time changes with energy, and not on its length. The second set of values has scattering in proportion to the density of states, which in doped crystals missed measurements by more, nearly always falling short, and sometimes had the wrong sign.", "Doping only moves the Fermi level in the static crystal's bands, which is crude at 10²¹ per cm³. Phonon drag and polarons are left out, and whether the crystal can be so doped or so heated isn't calculated.", "The remaining notes are on the crystal's structure and ground state.", "In an intermetallic compound, boride, carbide or silicide of a transition metal, the gap in r²SCAN can be too wide as well as too narrow.", "With spin–orbit coupling a gap in r²SCAN is usually too narrow, so it needn't be nearer the real one than the gap without."], "caution": "Some of these results are doubtful; see the notes after them.", "structure": {"cell": {"a": 5.69, "c": 5.216}, "sites": [["Cs", "2d", "1/3", "2/3", 0.2757], ["Pt", "1a", 0, 0, 0], ["C", "2c", 0, 0, 0.3786]], "relaxed_in": "r²SCAN", "starting_structure": "a measured one from the Crystallography Open Database"}, "values": {"net_doping_per_cm3": [1e+18, 1e+19, 1e+20, 1e+21], "seebeck_coefficient_microvolt_per_K": {"300 K": [-417, -226, -87, -53], "600 K": [-542, -348, -188, -90], "900 K": [-420, -436, -259, -117]}, "seebeck_coefficient_with_scattering_by_density_of_states_microvolt_per_K": {"300 K": [-360, -173, -35, -30], "600 K": [-452, -256, -84, -39], "900 K": [-462, -321, -140, -53]}, "seebeck_coefficient_by_axis_microvolt_per_K": {"a": {"300 K": [-412, -221, -75, -30], "600 K": [-516, -321, -153, -53], "900 K": [-571, -395, -213, -80]}, "c": {"300 K": [-418, -228, -91, -56], "600 K": [-548, -355, -196, -95], "900 K": [-393, -445, -268, -122]}}, "conductivity_over_relaxation_time_1e18_per_ohm_m_s": {"300 K": [0.075, 0.73, 6.6, 51], "600 K": [0.066, 0.66, 6.1, 48], "900 K": [0.081, 0.58, 5.5, 46]}, "conductivity_over_relaxation_time_by_axis_1e18_per_ohm_m_s": {"a": {"300 K": [0.026, 0.25, 2.1, 9.3], "600 K": [0.021, 0.2, 1.7, 8.3], "900 K": [0.018, 0.15, 1.3, 7.4]}, "c": {"300 K": [0.17, 1.7, 16, 130], "600 K": [0.16, 1.6, 15, 130], "900 K": [0.2, 1.4, 14, 120]}}, "undoped_seebeck_coefficient_microvolt_per_K": {"600 K": 5, "900 K": 21}, "undoped_seebeck_coefficient_with_scattering_by_density_of_states_microvolt_per_K": {"600 K": -677, "900 K": -367}, "undoped_seebeck_coefficient_by_axis_microvolt_per_K": {"a": {"600 K": -856, "900 K": -624}, "c": {"600 K": 117, "900 K": 87}}, "undoped_conductivity_over_relaxation_time_1e18_per_ohm_m_s": {"600 K": 0.0014, "900 K": 0.055}, "undoped_conductivity_over_relaxation_time_by_axis_1e18_per_ohm_m_s": {"a": {"600 K": 0.00024, "900 K": 0.0077}, "c": {"600 K": 0.0037, "900 K": 0.15}}, "undoped_carriers_of_each_sign_per_cm3": {"600 K": 1.1e+16, "900 K": 4.9e+17}, "fermi_level_above_the_conduction_band_bottom_eV": {"300 K": [-0.06, 0.01, 0.12, 0.33], "600 K": [-0.18, -0.06, 0.09, 0.32], "900 K": [-0.33, -0.16, 0.03, 0.3]}, "conductivity_mass_in_electron_masses": {"300 K": [0.38, 0.38, 0.43, 0.55], "600 K": [0.42, 0.43, 0.46, 0.58], "900 K": [0.48, 0.49, 0.51, 0.62]}, "seebeck_mass_in_electron_masses": {"300 K": [0.55, 0.56, 0.66, 1.8], "600 K": [0.73, 0.75, 0.93, 1.6], "900 K": [1.0, 1.0, 1.1, 1.5]}, "highest_power_factor_over_relaxation_time_1e10_W_per_m_K2_s": {"300 K": 17, "600 K": 42, "900 K": 65}, "doping_at_that_power_factor_per_cm3": {"300 K": 6e+20, "600 K": 7e+20, "900 K": 7e+20}, "seebeck_coefficient_at_that_power_factor_microvolt_per_K": {"300 K": -70, "600 K": -110, "900 K": -139}, "with_a_coefficient_of_at_least_100_microvolt_per_K": {"highest_power_factor_over_relaxation_time_1e10_W_per_m_K2_s": {"300 K": 4.8}, "doping_at_that_power_factor_per_cm3": {"300 K": 7e+19}, "seebeck_coefficient_at_that_power_factor_microvolt_per_K": {"300 K": -100}}, "gap_of_these_bands_eV": 0.98}, "ground_state": {"method": "r²SCAN", "program": "dft", "energy_above_hull_meV_per_atom": 0, "magnetic_order": "none"}, "notes_on_the_results": {"notes": ["The undoped crystal's own electrons and holes change the coefficient by 10 μV/K or more up to 10¹⁸ per cm³ at 900 K, and the second set's often at heavier doping and lower temperature too. Those values hang on the gap, and on giving electrons and holes the same relaxation time. r²SCAN usually makes a gap too narrow. HSE06 gives these bands a gap of 1.53 eV.", "The bands have a gap of 0.98 eV, against a gap of 1.36 eV without spin–orbit coupling.", "Within 0.3 eV of their bottom, the conduction bands have minima at A (one valley), at L (3 valleys, 0.22 eV higher) and at A (one valley, 0.28 eV higher). Valleys with a barrier of under 15 meV between them count as one.", "The undoped values hang on the gap, and the coefficient above all on the assumption that electrons and holes have the same relaxation time. At 600 and 900 K the two sets disagree even in its sign, so the bands alone don't settle it. At 600 K they hold only for a perfect crystal, since a real one's defects can outnumber so few carriers. At 600 K the coefficient can be tens of μV/K off, since the sums count no state over 18 kT from the Fermi level. At 300 K the gap is too wide for the sums to give them.", "The highest power factor is sought among the dopings of 10¹⁷ to 10²¹ per cm³ that give the coefficient the carriers' own sign, and leave the Fermi level within 0.5 eV of the gap. At 300 K its coefficient is under 100 μV/K in size, so the carriers' own conduction of heat would leave a poor thermoelectric."]}, "run_times": {"this_property": ["r²SCAN+SOC single point with band energies, 3 runs (5 atoms, 80 k-points): from 4 s (bands at 42 k-points) to 14 s (bands at 120 k-points) on 16 vCPUs (AMD EPYC), summing to 30 s.", "BoltzTraP2, band interpolation and Boltzmann transport (5 atoms, 4 bands, 385 irreducible k-points): 4 s on 4 vCPUs (AMD EPYC).", "BoltzTraP2, band interpolation and search for valleys (5 atoms, 4 bands, 385 irreducible k-points): 3 s on 4 vCPUs (AMD EPYC).", "Together these used 8.5 vCPU-minutes."]}}